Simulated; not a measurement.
{"formula": "BiOF", "space_group": "P4/nmm", "property": "core-level binding energy in X-ray photoemission", "of": {"line": "Bi 4f7/2"}, "method": {"name": "HSE06 without the valence electrons' spin–orbit coupling, with a core electron taken out of one atom in a supercell of 48 atoms, and the valence electrons relaxed (ΔSCF)", "program": "dft", "known_error": "In our tests without moments, this calculation in HSE06 put 15 measured lines of elements past Ti too low by 0.4 to 2.8 eV, so only differences between one element's crystals should be set against measurements."}, "notes": ["The hole leaves the supercell charged. The DFT code adds 0.52 eV for its periodic images, with the electrons' permittivity of 4.0 to 4.9 that it gives in r²SCAN.", "Counted from the valence band's top, an energy tells as much of that top as of the atom's charge, and a spectrum that is counted from the Fermi level would lie higher.", "The energies are the calculation's own, with no measured line to set their scale. In the supercell, the DFT code's search for a lower state of the electrons was off. Satellites, vibrations and surfaces are left out.", "The remaining notes are on the crystal's structure and ground state.", "With spin–orbit coupling a gap in r²SCAN is usually too narrow, so it needn't be nearer the real one than the gap without."], "structure": {"origin_choice": 2, "cell": {"a": 3.741, "c": 6.217}, "sites": [["Bi", "2c", 0.25, 0.25, 0.2077], ["O", "2a", 0.75, 0.25, 0], ["F", "2c", 0.25, 0.25, 0.6531]], "relaxed_in": "r²SCAN", "starting_structure": "a measured one from the Crystallography Open Database"}, "values": {"binding_energy_from_the_valence_band_top_eV": 155.29, "counted_from": "the valence band's top"}, "ground_state": {"method": "r²SCAN", "program": "dft", "energy_above_hull_meV_per_atom": 0, "magnetic_order": "none"}, "notes_on_the_results": {"notes": ["The same calculation in plain r²SCAN gives 157.03 eV. Part of that difference is the core's own, and alike in all of the element's crystals.", "The remaining notes are on the crystal's structure and ground state.", "Without spin–orbit coupling, a wide gap in r²SCAN of an oxide of Bi is typically within about 10% of the measured edge of absorption."]}, "run_times": {"this_property": ["HSE06 single point (6 atoms, 64 k-points): 7 s on 16 vCPUs (Intel Xeon).", "r²SCAN DFPT permittivity and Born charges with their ground state (6 atoms, 100 k-points, further k-points of its own for the field's response): 9 s on 4 vCPUs (AMD EPYC).", "pydefect, image-charge correction: 1 s on 4 vCPUs (Intel Xeon).", "HSE06 ΔSCF core-level binding energy from a ground state and a spin-polarised core-hole run (48 atoms, 2×2×2 k-mesh): 7.2 min on 16 vCPUs (AMD EPYC).", "r²SCAN single point (6 atoms, 64 k-points): 4 s on 4 vCPUs (AMD EPYC).", "r²SCAN ΔSCF core-level binding energy from a ground state and a spin-polarised core-hole run (48 atoms, 2×2×2 k-mesh): 28 s on 16 vCPUs (AMD EPYC).", "Together these used 2.1 vCPU-hours."]}}